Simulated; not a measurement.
{"formula": "Co2Ti3W(PO4)6", "space_group": "R3", "property": "refractive index and optical absorption", "method": {"name": "r²SCAN+U by independent particles, moved to HSE06's gap, without excitons, local fields, phonons or spin–orbit coupling", "program": "dft", "known_error": "We have no test on magnets, and in our tests on 54 other crystals with direct gaps over 1.2 eV, it missed the refractive index measured below the gap by 3% on average."}, "notes": ["In a magnet one shift for all transitions is crude, and those within an ion's own shell, which colour many such crystals, are missing. If p, d or f levels of W form a band edge, spin–orbit coupling mixes them, which can brighten a weak or forbidden transition, though not one that parity forbids, and can shrink the spread between polarisations.", "Spin–orbit coupling, which is left out, may change the gap and this spectrum.", "The onsets share the error of HSE06's gap. In our tests on 44 magnetic insulators of 3d metals, HSE06 missed the measured gap, mostly an edge of absorption, by 0.7 eV on average, and was usually too wide.", "Coordinates of k are in the reciprocal axes of the conventional cell.", "The remaining notes are on the crystal's structure and ground state.", "The gap in r²SCAN+U may be too narrow, but a U on Mo or W can also open a gap in a crystal that is really a metal.", "The magnetic orders were compared without spin–orbit coupling, which is strong on W, and can change which is lowest.", "r²SCAN+U can choose the wrong magnetic order, or give one to a crystal that really has none."], "caution": "Some of these results are doubtful; see the notes after them.", "values": {"refractive_index_at_long_wavelengths": 1.98, "electronic_permittivity": 3.93, "refractive_index_at_589_nm": 1.49, "refractive_index_at_589_nm_by_polarisation": {"across c": 1.88, "along c": 0.71}, "birefringence_at_long_wavelengths": 0.317, "birefringence_at_589_nm": 1.173, "abbe_number": null, "onset_of_direct_absorption_at_1_per_μm_eV": 1.2, "onset_above_band_gap_eV": 0.01, "onset_of_direct_absorption_at_10_per_μm_eV": 1.63, "direct_absorption_at_589_nm_per_μm": 3.7, "efficiency_of_an_ideal_solar_cell_0.5_μm_thick_by_direct_absorption_percent": 26.1}, "structure": {"cell": {"a": 8.657, "c": 20.544}, "sites": [["Co", "3a", 0, 0, -0.0015], ["Co", "3a", 0, 0, 0.4948], ["Ti", "3a", 0, 0, 0.1358], ["Ti", "3a", 0, 0, 0.3493], ["Ti", "3a", 0, 0, 0.6419], ["W", "3a", 0, 0, 0.8594], ["P", "9b", 0.0086, 0.2973, 0.2446], ["P", "9b", 0.0391, 0.6711, 0.4135], ["O", "9b", 0.0275, 0.198, 0.3033], ["O", "9b", 0.0094, 0.8338, 0.4164], ["O", "9b", 0.021, 0.1964, 0.9257], ["O", "9b", 0.1308, 0.6752, 0.476], ["O", "9b", 0.1329, 0.4652, 0.849], ["O", "9b", 0.1541, 0.6803, 0.3545], ["O", "9b", 0.1641, 0.6875, 0.7365], ["O", "9b", 0.173, 0.4877, 0.2393]], "relaxed_in": "r²SCAN+U (U = 2.3 eV on Co, 1.4 eV on Ti and 3 eV on W)", "starting_structure": "a calculated one from the Materials Project"}, "ground_state": {"method": "r²SCAN+U", "program": "dft", "energy_above_hull_meV_per_atom": 25, "magnetic_order": "ferrimagnetic", "kind_of_order_is_decided_in_this_method": false}, "notes_on_the_results": {"notes": ["Every transition is moved up by 0.22 eV, which makes the least direct gap 1.19 eV, as in HSE06. That is also its band gap.", "The transition across r²SCAN+U's least direct gap, at the zone-boundary point k = (0, 0, 1.5), is forbidden or nearly so: its Kane energy 2|p|²/m is under 0.01 eV. No transition at that point up to 3.0 eV higher has a mean Kane energy of 1 eV.", "Some polarisation reaches 1 per μm at 1.19 eV, and at 1.47 eV all of them do, a spread of 0.28 eV. By axis, it is first reached at 1.46 eV across c and 1.19 eV along c.", "Up to 8 eV, the mean ε₂, smoothed by 0.1 eV, has 7 peaks, of which the lowest in energy and the most prominent are 2.0 at 1.6 eV, 2.6 at 4.4 eV, 1.8 at 5.2 eV and 1.7 at 6.3 eV.", "Light of 589 nm lies above the direct gap, so the index there is the real part of a complex one, which we haven't tested and which can change fast with the wavelength. The mean index rises by 0.0052 from 656 to 486 nm, for an Abbe number of 99.3, which doesn't count, since the crystal absorbs at or near those wavelengths.", "The mean indices, the absorption, its onsets and the efficiency are from n and k averaged over the three principal polarisations, whose permittivities are the eigenvalues of the complex tensor. The electronic permittivity is the mean of those eigenvalues in the static limit, and so needn't be the mean index squared. At 589 nm the three polarisations have indices of 0.71, 1.88 and 1.88, and coefficients 4πk/λ of 9.8, 0.46 and 0.70 per μm. Where the polarisations differ much, a real film or powder can be far from their mean, depending on its grains' size and orientation.", "Sunlight (AM1.5G) offers 40.5 mA/cm² above the band gap of 1.19 eV, of which a film 500 nm thick on a mirror, with no reflection at its front, absorbs 31.9. With only the radiative loss of a perfect absorber with that gap, a film's efficiency would be 26.1%.", "The order of its spins splits polarisations that the given structure makes alike, so the spread of the onsets is unsure, and the birefringence may owe something to that order.", "HSE06 can hold up moments and open a false gap in a compound of a 4d or 5d metal that is really a metal, as many ruthenates and molybdates are.", "The remaining notes are on the crystal's structure and ground state.", "The lowest calculated mixture of competing phases rests on the fitted energy of Co, with which that metal's compounds are usually off by 0.1 eV for each of its atoms, and seldom by over 0.3. Alloys and other metal-rich compounds of Co are left out in r²SCAN+U, and one of them might lower the mixture.", "The magnetic order is undecided, since the lowest states are too close to rank with confidence."]}, "run_times": {"this_property": ["HSE06 single point with band energies, 2 runs (36 atoms, 3×3×3 k-mesh, bands at 7 k-points, spin-polarised): 2.3 to 4.0 min each on 32 vCPUs (AMD EPYC).", "PBEsol+U single point, 2 runs (36 atoms, 8 k-points, spin-polarised): 27 to 43 s each on 4 vCPUs (AMD EPYC).", "PBEsol+U search for the lowest filling of the orbitals (36 atoms, 8 k-points, spin-polarised, light settings): 4.8 min on 4 vCPUs (AMD EPYC).", "r²SCAN+U single point with independent-particle optics (36 atoms, 144 k-points, 72-point k-mesh for the optics, 260 bands, k·p interpolation between the k-points, spin-polarised): 7.6 min on 16 vCPUs (AMD EPYC).", "r²SCAN+U single point with independent-particle optics (36 atoms, 144 k-points, 1 k-point for the optics, 75 empty bands, spin-polarised): 13 min on 16 vCPUs (AMD EPYC).", "Together these used 9.3 vCPU-hours."]}}